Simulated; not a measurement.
{"formula": "KZnPO4", "space_group": "Pna2_1", "property": "Seebeck coefficient against doping and temperature", "of": {"carriers": "electrons"}, "method": {"name": "Boltzmann equation at a constant relaxation time, on r²SCAN's bands with spin–orbit coupling", "program": "The DFT code and BoltzTraP2 26.3.1", "known_error": "In our only tests with gaps over 1 eV in r²SCAN, on three oxides and TiCoSb, whose gaps reach 2.2 eV, it fell short of all 14 measured coefficients, typically by a third. Our checks add no k-points between the lines that a note describes, so a value can occasionally be off by several times what they show, above all where many bands cross near an edge, as in a supercell."}, "notes": ["Each mass is that of one parabolic band with as many electrons and the same conductivity or Seebeck coefficient.", "The values without an axis are for grains of all orientations side by side.", "While one sign of carrier conducts, the coefficient depends on how the relaxation time changes with energy, and not on its length. The second set of values has scattering in proportion to the density of states, which in doped crystals missed measurements by more, nearly always falling short, and sometimes had the wrong sign.", "The highest power factor is sought among the dopings of 10¹⁷ to 10²¹ per cm³ that give the coefficient the carriers' own sign, and leave the Fermi level within 0.5 eV of the gap.", "Doping only moves the Fermi level in the static crystal's bands, which is crude at 10²¹ per cm³. Phonon drag and polarons are left out, and whether the crystal can be so doped or so heated isn't calculated.", "The remaining notes are on the crystal's structure and ground state.", "A real form can lie above another if it is made at high pressure or temperature. DFT can also misrank two forms, as r²SCAN puts rutile above anatase, and hcp Co above bcc.", "The gap in r²SCAN is typically 20 to 30% too narrow, by our tests."], "structure": {"cell": {"a": 8.513, "b": 8.991, "c": 5.305}, "sites": [["K", "4a", 0.0029, 0.236, 0], ["Zn", "4a", 0.1965, 0.5845, 0.0092], ["P", "4a", 0.2087, 0.4238, 0.506], ["O", "4a", 0.0303, 0.4214, 0.48], ["O", "4a", 0.2178, 0.9366, 0.7398], ["O", "4a", 0.235, 0.7815, 0.1404], ["O", "4a", 0.2375, 0.0592, 0.1637]], "relaxed_in": "r²SCAN", "starting_structure": "a calculated one from the Materials Project"}, "values": {"net_doping_per_cm3": [1e+18, 1e+19, 1e+20, 1e+21], "seebeck_coefficient_microvolt_per_K": {"300 K": [-404, -213, -69, null], "600 K": [-494, -298, -124, null], "900 K": [-548, -351, -167, null]}, "seebeck_coefficient_with_scattering_by_density_of_states_microvolt_per_K": {"300 K": [-360, -173, -45, null], "600 K": [-448, -253, -88, null], "900 K": [-499, -303, -124, null]}, "seebeck_coefficient_by_axis_microvolt_per_K": {"a": {"300 K": [-404, -213, -69, null], "600 K": [-494, -298, -124, null], "900 K": [-548, -351, -167, null]}, "b": {"300 K": [-404, null, -68, null], "600 K": [-494, -298, -124, null], "900 K": [-547, -351, -166, null]}, "c": {"300 K": [-404, -213, -69, null], "600 K": [-494, -299, -125, null], "900 K": [-548, -351, -167, null]}}, "conductivity_over_relaxation_time_1e18_per_ohm_m_s": {"300 K": [0.056, 0.55, 5.4, null], "600 K": [0.054, 0.54, 5.3, null], "900 K": [0.053, 0.53, 5.2, null]}, "conductivity_over_relaxation_time_by_axis_1e18_per_ohm_m_s": {"a": {"300 K": [0.052, 0.52, 5.0, null], "600 K": [0.051, 0.51, 5.0, null], "900 K": [0.05, 0.5, 4.9, null]}, "b": {"300 K": [0.056, null, 5.4, null], "600 K": [0.055, 0.55, 5.3, null], "900 K": [0.054, 0.54, 5.2, null]}, "c": {"300 K": [0.058, 0.58, 5.6, null], "600 K": [0.057, 0.57, 5.5, null], "900 K": [0.056, 0.55, 5.4, null]}}, "fermi_level_above_the_conduction_band_bottom_eV": {"300 K": [-0.06, 0.01, 0.15, null], "600 K": [-0.17, -0.04, 0.14, null], "900 K": [-0.3, -0.12, 0.11, null]}, "conductivity_mass_in_electron_masses": {"300 K": [0.51, 0.51, 0.53, null], "600 K": [0.52, 0.52, 0.53, null], "900 K": [0.53, 0.53, 0.54, null]}, "seebeck_mass_in_electron_masses": {"300 K": [0.5, 0.5, 0.51, null], "600 K": [0.5, 0.5, 0.51, null], "900 K": [0.51, 0.51, 0.51, null]}, "highest_power_factor_over_relaxation_time_1e10_W_per_m_K2_s": {"300 K": 2.9, "600 K": 8.2, "900 K": 15}, "doping_at_that_power_factor_per_cm3": {"300 K": 3e+19, "600 K": 9e+19, "900 K": 2e+20}, "seebeck_coefficient_at_that_power_factor_microvolt_per_K": {"300 K": -135, "600 K": -134, "900 K": -131}, "gap_of_these_bands_eV": 4.77}, "ground_state": {"method": "r²SCAN", "program": "dft", "energy_above_hull_meV_per_atom": 10, "magnetic_order": "none"}, "notes_on_the_results": {"notes": ["The bands have a gap of 4.77 eV, against a gap of 4.77 eV without spin–orbit coupling.", "Within 0.3 eV of their bottom, the conduction bands have minima at Γ (one valley).", "The sums count the calculated bands' states within 1.2 eV of the band edges, with BoltzTraP2's limit on the Fermi function's argument (fd._FD_XMAX) set to 60. For the second set, our script finds the mean squared velocity at each energy in bins of 0.005 meV, on up to eight randomly shifted k-meshes.", "BoltzTraP2 interpolated the bands from 246 k-points that symmetry leaves distinct, and misses further points near the edges by about 1 meV. The crystal's lattice planes lie up to 9.0 Å apart, so each k-point near a band edge was put on a line of 12 across the zone, at right angles to those planes. As a check, the sums were repeated with lines of half as many, and with a Fourier series that is smoother from one line to the next, each time with other random shifts. That changes the given tables of Seebeck coefficients and conductivities by 5% or less, with a coefficient's size taken as at least 86 μV/K and at most 500. Any that it changes by over 5%, or doesn't give, is null, as is an axis's coefficient wherever its conductivity is. So is any mass or power factor that rests on one, or itself changes by over 10%, or whose best doping isn't settled.", "A Seebeck coefficient is also null where the Fermi level would lie over 0.5 eV beyond the gap, which wasn't calculated.", "The remaining notes are on the crystal's structure and ground state.", "The crystal lies 10 meV per atom above another structure of this formula, one from the Materials Project in space group P6_3."]}, "run_times": {"this_property": ["r²SCAN+SOC single point with band energies, 3 runs (28 atoms, 24 k-points): from 30 s (bands at 29 k-points) to 92 s (bands at 57 k-points) on 16 vCPUs, summing to 3.1 min.", "r²SCAN+SOC single point with band energies (28 atoms, 24 k-points, bands at 170 k-points): 4.7 min on 16 vCPUs (Intel Xeon).", "BoltzTraP2, band interpolation and Boltzmann transport, 3 runs (28 atoms, 34 bands): from 20 s (246 irreducible k-points) to 23 s (175 irreducible k-points) on 4 vCPUs (AMD EPYC), summing to 64 s.", "BoltzTraP2, band interpolation and search for valleys (28 atoms, 34 bands, 82 irreducible k-points): 3 s on 4 vCPUs (AMD EPYC).", "Together these used 2.1 vCPU-hours."]}}